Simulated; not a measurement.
{"what": "The least recoil energy that knocks F off a surface, as in sputtering and in the ion step of plasma atomic layer etching", "surface": "Si(100)-(2×1), with one Cl on each dimer atom, then modified (Cl replaced by F: 6 in the cell, or 5.1 per nm²)", "kick": "It's given to the F atom, along the outward normal.", "series": "Other records change the material, its ending, the modifier, its coverage, the kicked atoms or the angle.", "method": "Born–Oppenheimer molecular dynamics in plane-wave PAW DFT, with r²SCAN in VASP, a cutoff of 400 eV and no dipole correction. It has a shifted 2×2 mesh, Gaussian smearing of 0.08 eV, whose free energy it follows, and the PAW files Cl, F, H and Si.", "search": "The kicked atoms are given one common velocity, and the rest start still, at 0 K. Velocity Verlet moves them on VASP's forces, with no thermostat and a time step that keeps each move under about 0.1 Å. As bonds stretch, the electrons are solved again from spin-polarised starts, and a lower state is taken. A trial near the threshold then goes back to about where that state became the lower. The energy that it still gains is added to the outward motion of the kicked atoms and their ligands. A trial ends once the leading atom has turned back, or has come clear, with whatever it carries, by 2.5 Å more than the covalent radii's sum and at least 4 Å, or by 0.8 Å less once it's over the whole slab and pulled by under 0.2 eV/Å. One that does neither in 1.6 ps or 700 steps, or that nears the slab's next image, counts as not leaving. One that is clear counts as leaving if it has energy to spare. That is its kinetic energy along the normal, less the binding that remains and the numerical drift of the total energy, of which a hot molecule, or one with atoms that weren't kicked, is charged only its rise's share. The binding comes from the slab and the fragment calculated apart, each neutral and as it stands. Kicks are tried until one that takes it off and one that doesn't lie within 6%. That assumes that a stronger kick never does less, which can fail where the atom runs into others or can take them with it. Where that seemed likely, a weaker kick was tried too.", "limits": "This is one site and one direction, and counts only the first flight. What leaves is taken to be neutral, and the electrons stay in their lowest state that was found. Their total spin is free to change, which a real flight may be too quick for, and would then cost more. There are no vibrations, which would spread the threshold, and no spin–orbit coupling, which would lower it for a heavy open-shell atom. It isn't the ion energy at which sputtering begins, since an ion passes on only part of its energy, and that has to be turned outwards.", "check_against_measurements": "Three thresholds in r²SCAN were checked against electron-beam damage. A threshold's largest part is the energy to free an atom, which was checked by 24 elements' cohesive energies, without zero-point or spin–orbit terms. In r²SCAN those are a mean of 0.36 eV (6%) off, and the differences between elements 0.51 eV (25%), of which 94% have the right sign. The three thresholds meet the marks that were set beforehand, but those differences miss theirs, of 20%, so a comparison between elemental solids is rough. Its bonds to other elements weren't checked.", "slab": "Cl₂F₆H₁₆Si₅₆, over 118 Å². The slab was cut from the bulk crystal, with 7 atomic layers and an H-capped back. The lowest 2 layers and their H are held. The modified layer is the lowest, in r²SCAN+rVV10 in our DFT code, of those that learned potentials proposed after 6,820 trial structures. A plasma leaves a layer that is less ordered, and often thicker. Its lattice is r²SCAN+rVV10's, from our DFT code. Its free atoms were relaxed in r²SCAN in VASP, to a largest force of 0.03 eV/Å.", "threshold_in_r²SCAN": {"eV": 6.75, "between_eV": [6.52, 6.879], "found": "where the spare energy vanishes, by interpolation", "the_F_leaves_just_above_it_as": "F", "ratio_to_the_frozen_removal_energy": 1.18}, "the_kicked_atoms": {"about": "In r²SCAN, before the kick. Bonds are judged by distance, up to 1.25 times the covalent radii's sum, but none is counted between a compound's cations, and only one for an H on a non-metal. Bader's charges scatter by about 0.1 e between like atoms, and divide a bond between the host's own atoms unreliably.", "kicked_mass_Da": 19.0, "depth_of_the_F_under_the_highest_atom_Å": 0.42, "bonds_to_the_rest_Å": {"F–Si": [1.61]}, "Bader_charges_e": {"the_kicked_F": -0.85, "mean_of_the_atoms_that_hold_it": {"Si": 0.82}}, "the_slab's_gap_on_these_k_points_eV": 1.47}, "frozen_removal_energy": {"about": "The energy to take the kicked atoms far away with every atom frozen, theirs and the slab's, as single points on the r²SCAN structure. The slab and the free atoms are each neutral, and each the lowest that a few starting spins led to. The other methods start from r²SCAN's electronic states, and only rVV10 has long-range dispersion. Nothing relaxes, so it's more than a desorption energy.", "eV": {"r²SCAN": 5.72, "r²SCAN+rVV10": 5.76, "PBEsol": 6.09, "RPBE": 5.5, "HSE06": 5.61}, "the_methods": "agree that it costs energy", "spread_eV": 0.59, "spread_%_of_r²SCAN's": 10.3, "moments_in_r²SCAN_μB": {"free F": 1, "the slab that is left": 1.0}}, "trials_in_r²SCAN": [{"kick_eV": 6.52, "outcome": "F comes clear, but would fall back", "after_fs": 92, "steps_calculated": 45, "highest_rise_Å": 2.92, "kinetic_energy_along_the_normal_eV": 0.15, "binding_that_remains_eV": 0.42, "spare_eV": -0.32, "gained_by_changes_of_spin_state_eV": 0.02, "drift_of_the_total_energy_%_of_the_kick": 0.7}, {"kick_eV": 6.879, "outcome": "F leaves", "after_fs": 69, "steps_calculated": 38, "highest_rise_Å": 2.95, "kinetic_energy_along_the_normal_eV": 0.67, "binding_that_remains_eV": 0.41, "spare_eV": 0.19, "gained_by_changes_of_spin_state_eV": 0.02, "drift_of_the_total_energy_%_of_the_kick": 1.0}, {"kick_eV": 8.312, "outcome": "F leaves", "after_fs": 49, "steps_calculated": 34, "highest_rise_Å": 3.01, "kinetic_energy_along_the_normal_eV": 2.35, "binding_that_remains_eV": 0.38, "spare_eV": 1.91, "gained_by_changes_of_spin_state_eV": 0.12, "drift_of_the_total_energy_%_of_the_kick": 0.8}], "the_slowest_flight_that_left": {"about": "In r²SCAN, after the kick of 6.879 eV. The rise, the kinetic energy and the pull are along the normal, for the centre of mass of the kicked atoms with any ligands that hung on them, less any that have broken away. Their moment is that within the PAW spheres, which hold only part of it.", "columns": ["fs", "rise_Å", "kinetic_energy_eV", "the_cell's_potential_energy_eV", "pull_back_eV_per_Å", "moment_μB"], "rows": [[6.75, 0.53, 5.19, 1.65, 4.08, 0.0], [14.92, 1.06, 3.23, 3.37, 3.14, 0.0], [25.41, 1.58, 1.86, 4.6, 1.96, 0.35], [36.51, 2.02, 1.2, 5.34, 1.18, 0.5], [52.93, 2.53, 0.8, 5.82, 0.43, 0.57]], "hardest_pull_eV_per_Å": 4.17, "at_a_rise_of_Å": 0.45, "as_F_comes_clear": {"angle_from_the_normal_deg": 18, "kinetic_energy_of_its_sideways_motion_eV": 0.07, "kinetic_energy_of_the_slab_eV": 0.33, "largest_move_of_an_atom_of_the_slab_Å": 0.49}}, "least_energy_of_a_particle_that_could_give_the_kick": {"about": "By the kinematics of one elastic head-on collision, from the r²SCAN threshold. They hold only for one direct hit from behind the atom, as by an electron that has crossed a thin foil, and aren't thresholds for a plasma's ions.", "an_ion_eV": {"He": 11.7, "Ne": 6.75, "Ar": 7.72, "Kr": 11.2, "Xe": 15.3}, "an_electron_keV": 55.4}, "tests_of_the_method": {"The frozen removal energy in r²SCAN on a Γ-centred 3×3 mesh": {"eV": 5.72, "difference_eV": 0.0, "difference_%": 0.0}}, "structure": {"about": "In Å, with atoms counted from 0.", "cell": [[10.872, 0.0, 0.0], [0.0, 10.872, 0.0], [0.0, 0.0, 24.9]], "symbols": ["Si", "Si", "Si", "Si", "Si", "Si", "Si", "Si", "Si", "Si", "Si", "Si", "Si", "Si", "Si", "Si", "H", "H", "H", "H", "H", "H", "H", "H", "H", "H", "H", "H", "H", "H", "H", "H", "Si", "Si", "Si", "Si", "Si", "Si", "Si", "Si", "Si", "Si", "Si", "Si", "Si", "Si", "Si", "Si", "Si", "Si", "Si", "Si", "Si", "Si", "Si", "Si", "Si", "Si", "Si", "Si", "Si", "Si", "Si", "Si", "Si", "Si", "Si", "Si", "Si", "Si", "Si", "Si", "F", "F", "F", "Cl", "F", "F", "Cl", "F"], "positions": [[5.436, 5.436, 2.927], [8.154, 8.154, 2.927], [5.436, 0.0, 2.927], [8.154, 2.718, 2.927], [0.0, 5.436, 2.927], [2.718, 8.154, 2.927], [0.0, 0.0, 2.927], [2.718, 2.718, 2.927], [9.513, 6.795, 4.286], [1.359, 9.513, 4.286], [9.513, 1.359, 4.286], [1.359, 4.077, 4.286], [4.077, 6.795, 4.286], [6.795, 9.513, 4.286], [4.077, 1.359, 4.286], [6.795, 4.077, 4.286], [4.63, 4.63, 2.004], [6.241, 6.241, 2.004], [7.348, 7.348, 2.004], [8.959, 8.959, 2.004], [4.632, 10.068, 2.0], [6.24, 0.804, 2.0], [7.35, 1.914, 2.0], [8.958, 3.522, 2.0], [0.804, 6.24, 2.0], [10.068, 4.632, 2.0], [3.522, 8.958, 2.0], [1.914, 7.35, 2.0], [0.805, 0.805, 2.004], [10.066, 10.066, 2.004], [1.913, 1.913, 2.004], [3.523, 3.523, 2.004], [8.172, 5.417, 5.644], [0.02, 8.132, 5.643], [8.133, 0.019, 5.644], [10.852, 2.739, 5.643], [1.36, 6.794, 7.072], [4.077, 9.513, 7.073], [1.36, 1.362, 6.93], [4.08, 4.077, 6.933], [0.0, 5.436, 8.466], [2.718, 8.155, 8.467], [0.0, 0.0, 8.251], [2.721, 2.72, 8.258], [4.132, 6.738, 9.738], [6.854, 9.453, 9.735], [4.017, 1.418, 9.735], [6.74, 4.133, 9.738], [3.216, 4.933, 10.938], [5.942, 7.648, 10.937], [2.205, 0.508, 10.934], [4.93, 3.223, 10.937], [13.61, -0.019, 5.644], [5.456, 2.698, 5.644], [13.571, -5.417, 5.644], [16.287, -2.698, 5.644], [6.795, 1.358, 7.073], [9.512, 4.077, 7.072], [6.792, -4.077, 6.933], [9.511, -1.362, 6.93], [5.436, 0.0, 8.47], [8.154, 2.717, 8.467], [5.436, -5.436, 8.266], [8.151, -2.72, 8.258], [9.575, 1.297, 9.727], [12.289, 4.018, 9.728], [9.454, -4.018, 9.728], [12.168, -1.297, 9.727], [8.666, -0.509, 10.934], [11.368, 2.221, 10.937], [7.655, -4.934, 10.938], [10.375, -2.222, 10.937], [8.277, -0.12, 12.447], [2.823, 5.325, 12.45], [2.594, 0.119, 12.447], [10.882, -2.726, 12.867], [5.551, 8.041, 12.449], [8.047, -5.325, 12.45], [10.861, 2.727, 12.866], [5.32, 2.83, 12.449]], "held_atoms": [0, 1, 2, 3, 4, 5, 6, 7, 8, 9, 10, 11, 12, 13, 14, 15, 16, 17, 18, 19, 20, 21, 22, 23, 24, 25, 26, 27, 28, 29, 30, 31], "kicked_atoms": [73], "direction_of_the_kick": [0, 0, 1], "moves_of_over_0.2_Å_by_the_end_of_the_trial_at_6.879_eV": {"Si 44": [-0.1, -0.09, 0.23], "Si 48": [-0.05, 0.04, 0.49], "Si 65": [0.09, 0.1, 0.24], "F 73": [0.33, -0.35, 2.95]}}, "run_times": ["r²SCAN relaxation in VASP (80 atoms): 431 s on 32 vCPUs (AMD EPYC).", "single point in VASP (r²SCAN), 7 runs (79 to 80 atoms): 76 to 490 s each on 32 vCPUs (AMD EPYC, Intel Xeon).", "single points of a free atom or molecule in VASP, in several spin states (r²SCAN) (1 atoms): 45 s on 16 vCPUs (AMD EPYC).", "a leg of a r²SCAN trajectory in VASP, 5 runs (80 atoms): 1,449 to 4,923 s each on 32 vCPUs (AMD EPYC, Intel Xeon).", "single points in VASP (r²SCAN, r²SCAN+rVV10, PBEsol, RPBE), 2 runs (79 to 80 atoms): 190 to 239 s each on 32 vCPUs (AMD EPYC).", "single points of a free atom or molecule in VASP, in several spin states (r²SCAN, r²SCAN+rVV10, PBEsol, RPBE) (1 atoms): 59 s on 16 vCPUs (AMD EPYC).", "r²SCAN single point in VASP, with Bader's charges by critic2 (80 atoms): 143 s on 32 vCPUs (AMD EPYC).", "single points in VASP (r²SCAN, HSE06), 2 runs (79 to 80 atoms): 1,147 to 1,578 s each on 32 vCPUs (AMD EPYC).", "single points of a free atom or molecule in VASP, in several spin states (r²SCAN, HSE06) (1 atoms): 47 s on 16 vCPUs (AMD EPYC)."]}